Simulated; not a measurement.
{"series": "dissociative adsorption, as the crystal changes (reaction: B(C₂H₅)₃(g) → B(C₂H₅)₂* + C₂H₅*; face: (000-1)-2×2 with metal adatoms; cover of the other sites: none; site: an adatom and the nearest rest atom)", "what_changes": "the crystal", "about": "These values are gathered from the members' own records, and the series may have further members that aren't given here. A pair of members is compared in the methods that have both. The methods disagree on it if two put it in opposite orders, each by more than any stated margin, and it's otherwise too close to tell if one is within that margin. Signs are counted likewise. A percentage is null where the mean size is within the margin. Agreement between methods doesn't show that they're right.", "quantities": [{"quantity": "the barrier from the lowest earlier minimum on the surface to the saddle, in eV", "methods_and_checks": ["Plane-wave PAW DFT on slabs in the DFT code, with no zero-point terms. A learned potential proposed the structures, r²SCAN+rVV10 converged them, and any other method is a single point on those. This sort of step missed our check against measurements. Against 3 measured activation energies of hydrides' and HCl's sticking on Si(001) and Ge(001), with zero-point terms added and the lowest of our mechanisms for each, r²SCAN+rVV10 was off by 0.33 eV on average (98% of their mean size), and too low in each. On the same structures the error was 0.26 eV (77%) in HSE06-D3(BJ), 0.21 eV (62%) in rev-vdW-DF2, 0.19 eV (57%) in RPBE. An apparent activation energy of sticking is only a rough measure of the saddle's energy from the gas. RPBE has no dispersion term, so can put a state that dispersion binds, as it does a large adsorbed molecule, far too high. The methods' agreement is therefore also counted without it."], "members": [{"member": "AlN, at an adatom and the nearest rest atom (bare Al and bare N)", "r²SCAN+rVV10": 0.47, "HSE06-D3(BJ)": 0.43, "rev-vdW-DF2": 0.47, "RPBE": 0.4, "ωB97M-V": 0.49}, {"member": "GaN, at an adatom and the nearest rest atom (bare Ga and bare N)", "r²SCAN+rVV10": 0.39, "HSE06-D3(BJ)": 0.29, "rev-vdW-DF2": 0.44, "RPBE": 0.35}], "agreement": {"margin": 0.03, "all methods but RPBE": {"on_each_member's_sign": {"agree": 2, "disagree": 0}, "on_each_pair's_order": {"agree": 0, "disagree": 0, "too_close_to_tell": 1}}, "all methods": {"on_each_member's_sign": {"agree": 2, "disagree": 0}, "on_each_pair's_order": {"agree": 0, "disagree": 0, "too_close_to_tell": 1}}, "HSE06-D3(BJ) against r²SCAN+rVV10": {"on_each_member's_sign": {"agree": 2, "disagree": 0}, "on_each_pair's_order": {"agree": 1, "disagree": 0}, "mean_difference": -0.07, "mean_absolute_difference_as_percent_of_the_mean_size": 16.3, "mean_absolute_difference_in_changes_between_members_as_percent_of_their_mean_size": 75.0}, "rev-vdW-DF2 against r²SCAN+rVV10": {"on_each_member's_sign": {"agree": 2, "disagree": 0}, "on_each_pair's_order": {"agree": 0, "disagree": 0, "too_close_to_tell": 1}, "mean_difference": 0.025, "mean_absolute_difference_as_percent_of_the_mean_size": 5.8, "mean_absolute_difference_in_changes_between_members_as_percent_of_their_mean_size": 62.5}, "RPBE against r²SCAN+rVV10": {"on_each_member's_sign": {"agree": 2, "disagree": 0}, "on_each_pair's_order": {"agree": 1, "disagree": 0}, "mean_difference": -0.055, "mean_absolute_difference_as_percent_of_the_mean_size": 12.8, "mean_absolute_difference_in_changes_between_members_as_percent_of_their_mean_size": 37.5}}}, {"quantity": "the largest rise on the whole way from the reactants to the products, any desorption included, in eV", "methods_and_checks": ["Plane-wave PAW DFT on slabs in the DFT code, with no zero-point terms. A learned potential proposed the structures, r²SCAN+rVV10 converged them, and any other method is a single point on those. This sort of step missed our check against measurements. Against 3 measured activation energies of hydrides' and HCl's sticking on Si(001) and Ge(001), with zero-point terms added and the lowest of our mechanisms for each, r²SCAN+rVV10 was off by 0.33 eV on average (98% of their mean size), and too low in each. On the same structures the error was 0.26 eV (77%) in HSE06-D3(BJ), 0.21 eV (62%) in rev-vdW-DF2, 0.19 eV (57%) in RPBE. An apparent activation energy of sticking is only a rough measure of the saddle's energy from the gas. RPBE has no dispersion term, so can put a state that dispersion binds, as it does a large adsorbed molecule, far too high. The methods' agreement is therefore also counted without it."], "members": [{"member": "AlN, at an adatom and the nearest rest atom (bare Al and bare N)", "r²SCAN+rVV10": 0.47, "HSE06-D3(BJ)": 0.43, "rev-vdW-DF2": 0.47, "RPBE": 0.67, "ωB97M-V": 0.49}, {"member": "GaN, at an adatom and the nearest rest atom (bare Ga and bare N)", "r²SCAN+rVV10": 0.39, "HSE06-D3(BJ)": 0.29, "rev-vdW-DF2": 0.44, "RPBE": 1.03}], "agreement": {"margin": 0.03, "all methods but RPBE": {"on_each_member's_sign": {"agree": 2, "disagree": 0}, "on_each_pair's_order": {"agree": 0, "disagree": 0, "too_close_to_tell": 1}}, "all methods": {"on_each_member's_sign": {"agree": 2, "disagree": 0}, "on_each_pair's_order": {"agree": 0, "disagree": 1}}, "HSE06-D3(BJ) against r²SCAN+rVV10": {"on_each_member's_sign": {"agree": 2, "disagree": 0}, "on_each_pair's_order": {"agree": 1, "disagree": 0}, "mean_difference": -0.07, "mean_absolute_difference_as_percent_of_the_mean_size": 16.3, "mean_absolute_difference_in_changes_between_members_as_percent_of_their_mean_size": 75.0}, "rev-vdW-DF2 against r²SCAN+rVV10": {"on_each_member's_sign": {"agree": 2, "disagree": 0}, "on_each_pair's_order": {"agree": 0, "disagree": 0, "too_close_to_tell": 1}, "mean_difference": 0.025, "mean_absolute_difference_as_percent_of_the_mean_size": 5.8, "mean_absolute_difference_in_changes_between_members_as_percent_of_their_mean_size": 62.5}, "RPBE against r²SCAN+rVV10": {"on_each_member's_sign": {"agree": 2, "disagree": 0}, "on_each_pair's_order": {"agree": 0, "disagree": 1}, "mean_difference": 0.42, "mean_absolute_difference_as_percent_of_the_mean_size": 97.7, "mean_absolute_difference_in_changes_between_members_as_percent_of_their_mean_size": 550.0}}}, {"quantity": "the saddle's energy from the gas, in eV", "methods_and_checks": ["Plane-wave PAW DFT on slabs in the DFT code, with no zero-point terms. A learned potential proposed the structures, r²SCAN+rVV10 converged them, and any other method is a single point on those. This sort of step missed our check against measurements. Against 3 measured activation energies of hydrides' and HCl's sticking on Si(001) and Ge(001), with zero-point terms added and the lowest of our mechanisms for each, r²SCAN+rVV10 was off by 0.33 eV on average (98% of their mean size), and too low in each. On the same structures the error was 0.26 eV (77%) in HSE06-D3(BJ), 0.21 eV (62%) in rev-vdW-DF2, 0.19 eV (57%) in RPBE. An apparent activation energy of sticking is only a rough measure of the saddle's energy from the gas. RPBE has no dispersion term, so can put a state that dispersion binds, as it does a large adsorbed molecule, far too high. The methods' agreement is therefore also counted without it."], "members": [{"member": "AlN, at an adatom and the nearest rest atom (bare Al and bare N)", "r²SCAN+rVV10": -1.18, "HSE06-D3(BJ)": -1.55, "rev-vdW-DF2": -0.88, "RPBE": 0.67, "ωB97M-V": -1.33}, {"member": "GaN, at an adatom and the nearest rest atom (bare Ga and bare N)", "r²SCAN+rVV10": -0.73, "HSE06-D3(BJ)": -0.99, "rev-vdW-DF2": -0.49, "RPBE": 1.03}], "agreement": {"margin": 0.03, "all methods but RPBE": {"on_each_member's_sign": {"agree": 2, "disagree": 0}, "on_each_pair's_order": {"agree": 1, "disagree": 0}}, "all methods": {"on_each_member's_sign": {"agree": 0, "disagree": 2}, "on_each_pair's_order": {"agree": 1, "disagree": 0}}, "HSE06-D3(BJ) against r²SCAN+rVV10": {"on_each_member's_sign": {"agree": 2, "disagree": 0}, "on_each_pair's_order": {"agree": 1, "disagree": 0}, "mean_difference": -0.315, "mean_absolute_difference_as_percent_of_the_mean_size": 33.0, "mean_absolute_difference_in_changes_between_members_as_percent_of_their_mean_size": 24.4}, "rev-vdW-DF2 against r²SCAN+rVV10": {"on_each_member's_sign": {"agree": 2, "disagree": 0}, "on_each_pair's_order": {"agree": 1, "disagree": 0}, "mean_difference": 0.27, "mean_absolute_difference_as_percent_of_the_mean_size": 28.3, "mean_absolute_difference_in_changes_between_members_as_percent_of_their_mean_size": 13.3}, "RPBE against r²SCAN+rVV10": {"on_each_member's_sign": {"agree": 0, "disagree": 2}, "on_each_pair's_order": {"agree": 1, "disagree": 0}, "mean_difference": 1.81, "mean_absolute_difference_as_percent_of_the_mean_size": 189.0, "mean_absolute_difference_in_changes_between_members_as_percent_of_their_mean_size": 20.0}}}, {"quantity": "the adsorption energy, in eV", "methods_and_checks": ["Plane-wave PAW DFT on slabs in the DFT code, with no zero-point terms. A learned potential proposed the structures, r²SCAN+rVV10 converged them, and any other method is a single point on those. This sort of step missed our check against measurements. Against 3 measured activation energies of hydrides' and HCl's sticking on Si(001) and Ge(001), with zero-point terms added and the lowest of our mechanisms for each, r²SCAN+rVV10 was off by 0.33 eV on average (98% of their mean size), and too low in each. On the same structures the error was 0.26 eV (77%) in HSE06-D3(BJ), 0.21 eV (62%) in rev-vdW-DF2, 0.19 eV (57%) in RPBE. An apparent activation energy of sticking is only a rough measure of the saddle's energy from the gas. RPBE has no dispersion term, so can put a state that dispersion binds, as it does a large adsorbed molecule, far too high. The methods' agreement is therefore also counted without it."], "members": [{"member": "AlN, at an adatom and the nearest rest atom (bare Al and bare N)", "r²SCAN+rVV10": -1.66, "HSE06-D3(BJ)": -1.98, "rev-vdW-DF2": -1.35, "RPBE": 0.26, "ωB97M-V": -1.82}, {"member": "GaN, at an adatom and the nearest rest atom (bare Ga and bare N)", "r²SCAN+rVV10": -1.12, "HSE06-D3(BJ)": -1.29, "rev-vdW-DF2": -0.93, "RPBE": 0.68}], "agreement": {"margin": 0.03, "all methods but RPBE": {"on_each_member's_sign": {"agree": 2, "disagree": 0}, "on_each_pair's_order": {"agree": 1, "disagree": 0}}, "all methods": {"on_each_member's_sign": {"agree": 0, "disagree": 2}, "on_each_pair's_order": {"agree": 1, "disagree": 0}}, "HSE06-D3(BJ) against r²SCAN+rVV10": {"on_each_member's_sign": {"agree": 2, "disagree": 0}, "on_each_pair's_order": {"agree": 1, "disagree": 0}, "mean_difference": -0.245, "mean_absolute_difference_as_percent_of_the_mean_size": 17.6, "mean_absolute_difference_in_changes_between_members_as_percent_of_their_mean_size": 27.8}, "rev-vdW-DF2 against r²SCAN+rVV10": {"on_each_member's_sign": {"agree": 2, "disagree": 0}, "on_each_pair's_order": {"agree": 1, "disagree": 0}, "mean_difference": 0.25, "mean_absolute_difference_as_percent_of_the_mean_size": 18.0, "mean_absolute_difference_in_changes_between_members_as_percent_of_their_mean_size": 22.2}, "RPBE against r²SCAN+rVV10": {"on_each_member's_sign": {"agree": 0, "disagree": 2}, "on_each_pair's_order": {"agree": 1, "disagree": 0}, "mean_difference": 1.86, "mean_absolute_difference_as_percent_of_the_mean_size": 133.8, "mean_absolute_difference_in_changes_between_members_as_percent_of_their_mean_size": 22.2}}}, {"quantity": "the reaction energy, in eV", "methods_and_checks": ["Plane-wave PAW DFT on slabs in the DFT code, with no zero-point terms. A learned potential proposed the structures, r²SCAN+rVV10 converged them, and any other method is a single point on those. This sort of step missed our check against measurements. Against 3 measured activation energies of hydrides' and HCl's sticking on Si(001) and Ge(001), with zero-point terms added and the lowest of our mechanisms for each, r²SCAN+rVV10 was off by 0.33 eV on average (98% of their mean size), and too low in each. On the same structures the error was 0.26 eV (77%) in HSE06-D3(BJ), 0.21 eV (62%) in rev-vdW-DF2, 0.19 eV (57%) in RPBE. An apparent activation energy of sticking is only a rough measure of the saddle's energy from the gas. RPBE has no dispersion term, so can put a state that dispersion binds, as it does a large adsorbed molecule, far too high. The methods' agreement is therefore also counted without it."], "members": [{"member": "AlN, at an adatom and the nearest rest atom (bare Al and bare N)", "r²SCAN+rVV10": -3.23, "HSE06-D3(BJ)": -3.6, "rev-vdW-DF2": -2.93, "RPBE": -1.66, "ωB97M-V": -3.5}, {"member": "GaN, at an adatom and the nearest rest atom (bare Ga and bare N)", "r²SCAN+rVV10": -3.32, "HSE06-D3(BJ)": -3.66, "rev-vdW-DF2": -2.96, "RPBE": -1.65}], "agreement": {"margin": 0.03, "all methods but RPBE": {"on_each_member's_sign": {"agree": 2, "disagree": 0}, "on_each_pair's_order": {"agree": 0, "disagree": 0, "too_close_to_tell": 1}}, "all methods": {"on_each_member's_sign": {"agree": 2, "disagree": 0}, "on_each_pair's_order": {"agree": 0, "disagree": 0, "too_close_to_tell": 1}}, "HSE06-D3(BJ) against r²SCAN+rVV10": {"on_each_member's_sign": {"agree": 2, "disagree": 0}, "on_each_pair's_order": {"agree": 1, "disagree": 0}, "mean_difference": -0.355, "mean_absolute_difference_as_percent_of_the_mean_size": 10.8, "mean_absolute_difference_in_changes_between_members_as_percent_of_their_mean_size": 33.3}, "rev-vdW-DF2 against r²SCAN+rVV10": {"on_each_member's_sign": {"agree": 2, "disagree": 0}, "on_each_pair's_order": {"agree": 0, "disagree": 0, "too_close_to_tell": 1}, "mean_difference": 0.33, "mean_absolute_difference_as_percent_of_the_mean_size": 10.1, "mean_absolute_difference_in_changes_between_members_as_percent_of_their_mean_size": 66.7}, "RPBE against r²SCAN+rVV10": {"on_each_member's_sign": {"agree": 2, "disagree": 0}, "on_each_pair's_order": {"agree": 0, "disagree": 0, "too_close_to_tell": 1}, "mean_difference": 1.62, "mean_absolute_difference_as_percent_of_the_mean_size": 49.5, "mean_absolute_difference_in_changes_between_members_as_percent_of_their_mean_size": 111.1}}}]}